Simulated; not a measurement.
{"formula": "C24H26O6S2", "space_group": "P-1", "property": "refractive index and optical absorption", "method": {"name": "r²SCAN+rVV10 by independent particles, moved to HSE06's gap, without excitons, local fields, phonons or spin–orbit coupling", "program": "dft", "known_error": "In our tests on three crystals of molecules or rare-gas atoms the refractive index was 6 to 9% too high, partly because their relaxed cells are denser than the measured ones."}, "notes": ["Local fields, which are strong in a molecule or a molecular ion, would lower the index most along its bonds, and can halve the birefringence, though they hardly changed a carbonate's.", "The onsets rest on HSE06's gap, which is too narrow in such crystals, and leave out excitons, which lower a real edge and so take back much of that error, or reverse it. In our two tests, that gap lay 0.3 and 0.4 eV above the measured edge of absorption.", "Coordinates of k are in the reciprocal axes of the conventional cell.", "The remaining notes are on the crystal's structure and ground state.", "In a crystal of molecules, the gap in r²SCAN+rVV10 was typically 35 to 45% narrower than by G₀W₀ in our tests."], "structure": {"cell": {"a": 6.479, "b": 8.462, "c": 10.301, "alpha": 97.56, "beta": 97.71, "gamma": 95.52}, "sites": [["C", "2i", 0.0233, 0.2506, 0.044], ["C", "2i", 0.1389, 0.528, 0.6873], ["C", "2i", 0.1845, 0.0407, 0.6701], ["C", "2i", 0.1836, 0.6646, 0.63], ["C", "2i", 0.3009, 0.4543, 0.7484], ["C", "2i", 0.3413, 0.0102, 0.5791], ["C", "2i", 0.397, 0.134, 0.5094], ["C", "2i", 0.3915, 0.7294, 0.6329], ["C", "2i", 0.3986, 0.7964, 0.0092], ["C", "2i", 0.4474, 0.349, 0.309], ["C", "2i", 0.4449, 0.8716, 0.5698], ["C", "2i", 0.4917, 0.4854, 0.2515], ["H", "2i", -0.0093, 0.798, 0.8644], ["H", "2i", -0.002, 0.6223, 0.9454], ["H", "2i", -0.0225, 0.4773, 0.6837], ["H", "2i", 0.0534, 0.845, 0.3067], ["H", "2i", 0.0577, 0.7203, 0.58], ["H", "2i", 0.1731, 0.2297, 0.012], ["H", "2i", 0.2646, 0.3487, 0.7941], ["H", "2i", 0.2858, 0.3007, 0.3079], ["H", "2i", 0.3207, 0.2421, 0.5226], ["H", "2i", 0.3651, 0.5463, 0.2086], ["H", "2i", 0.3907, 0.6659, -0.0017], ["H", "2i", 0.3925, 0.8376, 0.9128], ["H", "2i", 0.4624, 0.146, 0.9235], ["O", "2i", 0.0354, 0.121, 0.6218], ["O", "2i", 0.1731, 0.7697, 0.2004], ["O", "2i", 0.1989, 1.0026, 0.7817], ["S", "2i", 0.1776, 0.8577, 0.0809]], "relaxed_in": "r²SCAN+rVV10", "starting_structure": "a measured one, of the deuterated compound, from the Crystallography Open Database"}, "values": {"refractive_index_at_long_wavelengths": 1.78, "electronic_permittivity": 3.15, "refractive_index_at_589_nm": 1.83, "refractive_index_at_589_nm_by_polarisation": {"at 45° from c": 1.62, "at 18° from a": 1.85, "at 40° from b": 2.0}, "birefringence_at_long_wavelengths": 0.315, "birefringence_at_589_nm": 0.377, "abbe_number": 17, "onset_of_direct_absorption_at_1_per_μm_eV": 3.78, "onset_above_band_gap_eV": 0.08, "onset_of_direct_absorption_at_10_per_μm_eV": 3.79, "direct_absorption_at_589_nm_per_μm": 0, "efficiency_of_an_ideal_solar_cell_0.5_μm_thick_by_direct_absorption_percent": 0.3}, "ground_state": {"method": "r²SCAN+rVV10", "program": "dft", "energy_above_hull_meV_per_atom": 170, "magnetic_order": "none"}, "notes_on_the_results": {"notes": ["Every transition is moved up by 0.68 eV, which makes the least direct gap 3.78 eV, as in HSE06. The band gap in HSE06 is 3.69 eV, and without phonons nothing is absorbed between the two.", "The transition across r²SCAN+rVV10's least direct gap, at the zone-boundary point k = (0, 0.5, 0), is weak: its Kane energy 2|p|²/m is 0.89 eV, as a mean over polarisations. The first transition at that point whose mean Kane energy is 1 eV or more lies 0.79 eV higher. But absorption is strong just above that gap, so the transition across the least direct gap doesn't describe the edge.", "Some polarisation reaches 1 per μm at 3.78 eV, and at 4.52 eV all of them do, a spread of 0.74 eV. The first polarisation lies at 15° from b and the last at 52° from c, 70° apart. In between, the strongest absorption falls back to 0.07 per μm, at 4.10 eV.", "Up to 11 eV, the mean ε₂, smoothed by 0.1 eV, has 6 peaks, of which the lowest in energy and the most prominent are 2.4 at 3.9 eV, 3.8 at 4.6 eV, 4.3 at 6.0 eV and 1.9 at 6.8 eV.", "The remaining notes are on the crystal's structure and ground state.", "Its volume ends 8% smaller than in the measured structure from which it began. The calculation leaves out thermal and zero-point expansion."]}, "run_times": {"this_property": ["HSE06 single point with band energies (58 atoms, 12 k-points, bands at 7 k-points): 65 s on 16 vCPUs (Intel Xeon).", "r²SCAN+rVV10 single point with independent-particle optics (58 atoms, 40 k-points, 221 bands, k·p interpolation between the k-points): 67 s on 16 vCPUs (Intel Xeon).", "r²SCAN+rVV10 single point with independent-particle optics (58 atoms, 40 k-points, 1 k-point for the optics, 80 empty bands): 19 s on 16 vCPUs (AMD EPYC).", "Together these used 40 vCPU-minutes."]}}